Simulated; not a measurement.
{"title": "Co-reactant's ligand exchange, on α-cristobalite SiO₂(101) with 4.9 single silanols per nm²: first GaMe₃ binds at O–H and loses Me as CH₄; then H₂O replaces the grafted group's Me with OH, releasing CH₄; and in this step H₂O replaces the grafted group's Me with OH, releasing CH₄", "sort": "co-reactant's ligand exchange", "process": "Steps of this sort occur in a co-reactant's half-cycle of atomic layer deposition. These molecules and this surface are one of many combinations that were calculated for comparison, and need not be a working process.", "equation": "O–GaMe(OH)* + H₂O → O–Ga(OH)₂* + CH₄", "notation": "A star marks what is bound to the surface. The atoms before a grafted atom count the surface's hydrogens that its ligands have taken, and it may be bonded to more. Me is methyl.", "surface": "α-cristobalite SiO₂(101) with 4.9 single silanols per nm², carrying the product of O–H* + GaMe₃ → O–GaMe₂* + CH₄, and then of O–GaMe₂* + H₂O → O–GaMe(OH)* + CH₄. Its Ga atom is bonded to one O and one OH of the face's own", "molecules": ["GaMe₃, trimethylgallium (TMGa)", "H₂O, water", "CH₄, methane"], "series": [{"series": "on α-cristobalite SiO₂(101) with 4.9 single silanols per nm²: first MMe₃ binds at O–H and loses Me as CH₄; then H₂O replaces the grafted group's Me with OH, releasing CH₄; and in this step H₂O replaces the grafted group's Me with OH, releasing CH₄", "what_changes": "the central atom M", "here": "Ga"}, {"series": "on α-cristobalite SiO₂(101) with 4.9 single silanols per nm²: first GaL₃ binds at O–H and loses L as HL; then H₂O replaces the grafted group's L with OH, releasing HL; and in this step H₂O replaces the grafted group's L with OH, releasing HL", "what_changes": "the ligand L", "here": "Me"}, {"series": "on α-cristobalite SiO₂(101) with 4.9 single silanols per nm²: H₂O replaces one Me of grafted GaMe₃ after another", "what_changes": "the number of ligands already replaced", "here": 1}], "method": {"slab": "The slab was cut from the bulk crystal, with two sheets of tetrahedra. Its lowest layers are held at the bulk's places, and their cut bonds are capped with H. Its top was annealed with the learned potential PET-MAD-S 1.6, and r²SCAN+rVV10 then chose among several forms. The cell has r²SCAN+rVV10's own lattice constants. For this record DFT relaxed all but the 40 held atoms of the slab's 118 (GaSi₃₂CH₁₉O₆₅), in a periodic cell of 12.86 by 12.86 Å at 99° (1.63 nm²) that is 25 Å high. Any DFT that went into making the slab beforehand, as for its lattice constants, was done in our DFT code, another plane-wave PAW code.", "dft": "Plane-wave PAW DFT in VASP 6.6.1, with a cutoff of 500 eV, the Γ point alone, Gaussian smearing of 0.01 eV and a dipole correction. Each gas is one molecule in a box, at the same cutoff. The PAW datasets are VASP's C_GW_new, Ga_d, H_GW, O_GW_new and Si, whose projectors are applied in real space on slabs. Structures were converged on r²SCAN+rVV10's own forces, to 0.03 eV/Å unless a doubt says otherwise, by our optimiser, in which a learned potential only chooses the next point. Each energy is then a single point from a fresh start, with its total moment held at a whole number. Where a closed shell on a slab had orbitals that polarise easily, or a narrow gap, a start with opposed moments was tried too, and a triplet if that won, if the gap was narrow or, in r²SCAN+rVV10, if one atom had filled and empty levels close together. A molecule with a small gap was tried at other total moments. Other methods began from r²SCAN+rVV10's moments, and on a slab kept an open shell's total. The lowest state is given, and that search can miss a lower one. The values in HSE06-D3(BJ), rev-vdW-DF2 and RPBE are such single points on r²SCAN+rVV10's structures, and not those methods' own minima or saddles. RPBE has no dispersion term, so can put a state that dispersion binds, as it does a large adsorbed molecule, far too high. Short launches in RPBE start each run, seed its spins, and print the charges of r²SCAN+rVV10's orbitals, which they then hold still. Their energies and forces, of which VASP can warn, aren't used.", "search": "Paths were searched with the potential PET-MAD (PET-MAD-S 1.6, learned from r²SCAN without spin), with D3(BJ) added. From 3 choices of reacting atoms it relaxed 207 poses with the bonds half made, tried to climb from 32 of them to saddles, and drove the bonds from 20 other starts, and found 44 paths, repeats included. The choices were of these sorts: at the grafted Ga, with the molecule's hydrogen going straight to the Me; at the grafted Ga, with the molecule's proton passed on by an OH bonded to one Si; at the grafted Ga, with the molecule's proton passed on by an OH bonded to one Ga and one Si. A second learned potential made 159 further searches for saddles and relaxed 200 poses of the adsorbed gas. 6 of the lowest paths were then tried in DFT. The record gives one that runs downhill from the gas if there is one, and otherwise the lowest, preferring those without side reactions. Each saddle has a negative curvature in DFT, and was followed down on both sides. A lower path, or another reaction altogether, may exist. Any barrier between the gas and the path's start wasn't searched for in DFT.", "clusters": "A value “on a cluster” is the slab's in HSE06-D3(BJ), plus the named method's less HSE06-D3(BJ)'s on CH15GaO5Si2, which is cut from each structure around the reacting atoms, with H on its 7 cut bonds. A gas is its own cluster. Those runs are PySCF's, all-electron and scalar-relativistic (X2C), with density fitting and no counterpoise correction. The functionals are in x2c-TZVPPall with added diffuse functions, and the VV10 and rVV10 terms are evaluated on densities that were converged without them. CCSD(T) is on restricted Hartree–Fock orbitals in x2c-TZVPPall, with a frozen core, and without the empty natural orbitals that MP2 and HSE06 hardly fill. MP2 adds those orbitals and the step to x2c-QZVPPall with diffuse functions, without extrapolating. Whatever the cluster leaves out, such as most of a molecule's binding by dispersion, stays the hybrid's. As a test of the cut, the change from r²SCAN+rVV10 to HSE06-D3(BJ) in the barrier differs by 0.05 eV between cluster and slab, or 3% of that value. In six other cases, ωB97M-V's values on a cluster lay a mean 0.07 eV (6%) from its values on the whole slab in our DFT code, mostly binding more, and 0.19 eV (25%) for one adsorption.", "zero_point_terms": "They are harmonic, from the vibrations of 14 atoms at and around the reacting bonds, with all the others held. Each is for r²SCAN+rVV10's own states, and needn't suit a method whose value is between others. DFT's are from central differences of 0.03 Å, which soften the turning of an X–H, so that a free H₂'s or HF's reads up to about 200i cm⁻¹. "}, "known_errors": ["This sort of step missed our check against measurements. Against 4 measured apparent activation energies, of silanes with silica's OH and of water with Al–CH₃, with zero-point terms added, r²SCAN+rVV10 was off by 0.27 eV on average (31% of their mean size), and too low in 2. On the same structures the error was 0.26 eV (30%) in HSE06-D3(BJ), 0.28 eV (33%) in rev-vdW-DF2, 0.48 eV (56%) in RPBE. Of 5 differences over 0.3 eV between those cases, r²SCAN+rVV10 had the right sign in 3, and was off by 0.45 eV (55%) on average. One reference was measured in supercritical CO₂, and one is our slope through two measured rates. No barrier of a metal precursor, or on a nitride, was checked. As a rough test of energies, one molecule's ligand exchanges in r²SCAN+rVV10 released this share of a whole cycle's measured heat, which includes the film's condensation: 72% for Al₂O₃. These checks, and any counts of repeated searches, are from calculations in our DFT code, another code. On our DFT code's structures for 81 cases, VASP's barriers and energies differed from that code's by a mean 0.016 eV in r²SCAN+rVV10 (1.4% of their mean size), by 0.009 eV or less in HSE06-D3(BJ) and RPBE (under 1%), and by 0.031 eV in rev-vdW-DF2 (3%). In the 38 quickest of 64 cases that were repeated whole, r²SCAN+rVV10's values differed by a median 0.013 eV (1%). But three of those searches ended with another path or site, and had values up to fourfold, or 1.5 eV, apart.", "In 97 random steps of this kind, searched with one potential, a second search with twice the tries found a path more than 0.1 eV lower, or one with no barrier, in 16, where barriers averaged 0.9 eV. Three slower ones hadn't ended, and neither search can find a mechanism that wasn't among its routes.", "In our DFT code, a finer k-mesh moved barriers and reaction energies by under 0.01 eV on average (under 1%), and by 0.17 eV at most.", "Energies are electronic ones, extrapolated to no smearing, with no zero-point, thermal or entropy terms and no spin–orbit coupling. They hold for this slab and coverage, and the slab's size wasn't varied for this case."], "reacting_bonds": {"site_and_mechanism": "at the grafted Ga, with the molecule's proton passed on by an OH bonded to one Ga and one Si", "bonds_to_form": ["Ga111–O119", "H120–O104", "H108–C112"], "bonds_to_break": ["O119–H120", "O104–H108", "Ga111–C112"]}, "outcome": "One saddle was found on the path.", "values": [{"quantity": "barrier", "definition": "The energy of the saddle less that of the path's start.", "eV": {"r²SCAN+rVV10": 1.87, "CCSD(T) on a cluster": 2.08, "HSE06-D3(BJ)": 1.93, "rev-vdW-DF2": 1.81, "RPBE": 1.89, "ωB97M-V on a cluster": 2.08}, "agreement": "The slab's 3 methods with dispersion span 0.12 eV, or 6% of r²SCAN+rVV10's value.", "zero_point_term_to_add_eV": {"r²SCAN+rVV10": -0.17}}, {"quantity": "saddle's energy from the gas", "definition": "The energy of the saddle less that of the reactants apart. It's negative where the saddle lies below the gas's level.", "eV": {"r²SCAN+rVV10": 0.84, "CCSD(T) on a cluster": 1.15, "HSE06-D3(BJ)": 0.94, "rev-vdW-DF2": 0.9, "RPBE": 1.25, "ωB97M-V on a cluster": 1.11}, "agreement": "The slab's 3 methods with dispersion agree on the sign, and span 0.10 eV, or 12% of r²SCAN+rVV10's value. RPBE, without dispersion, has the same sign as r²SCAN+rVV10.", "zero_point_term_to_add_eV": {"r²SCAN+rVV10": -0.04}}, {"quantity": "reverse barrier", "definition": "The energy of the saddle less that of the path's end.", "eV": {"r²SCAN+rVV10": 1.44, "CCSD(T) on a cluster": 1.76, "HSE06-D3(BJ)": 1.48, "rev-vdW-DF2": 1.37, "RPBE": 1.51, "ωB97M-V on a cluster": 1.7}, "agreement": "The slab's 3 methods with dispersion span 0.11 eV, or 8% of r²SCAN+rVV10's value.", "zero_point_term_to_add_eV": {"r²SCAN+rVV10": -0.07}}, {"quantity": "adsorption energy", "definition": "The energy of the path's start less that of the reactants apart. It's negative where the gas binds. The value includes a change of the surface's own, in which O104–Ga111 parted. Only places near the reacting sites were searched.", "eV": {"r²SCAN+rVV10": -1.03, "CCSD(T) on a cluster": -0.93, "HSE06-D3(BJ)": -0.98, "rev-vdW-DF2": -0.91, "RPBE": -0.63, "ωB97M-V on a cluster": -0.97}, "agreement": "The slab's 3 methods with dispersion agree on the sign, and span 0.12 eV, or 12% of r²SCAN+rVV10's value. RPBE, without dispersion, has the same sign as r²SCAN+rVV10.", "zero_point_term_to_add_eV": {"r²SCAN+rVV10": 0.13}}, {"quantity": "reaction energy", "definition": "The energy of the products apart less that of the reactants apart. It's negative where the step releases energy. The surface after was relaxed from this path's end, and may not be in its lowest form.", "eV": {"r²SCAN+rVV10": -0.54, "CCSD(T) on a cluster": -0.54, "HSE06-D3(BJ)": -0.47, "rev-vdW-DF2": -0.42, "RPBE": -0.45, "ωB97M-V on a cluster": -0.52}, "agreement": "The slab's 3 methods with dispersion agree on the sign, and span 0.12 eV, or 22% of r²SCAN+rVV10's value. RPBE, without dispersion, has the same sign as r²SCAN+rVV10.", "zero_point_term_to_add_eV": {"r²SCAN+rVV10": 0.02}}, {"quantity": "reaction energy to the lowest product found", "definition": "The same equation's energy, to the lowest product of a separate search over sites and conformers, which a learned potential proposed and DFT relaxed. No path to that product was calculated. This case's series take this value. Its route or site, before it relaxed: at the grafted Ga, with the molecule's proton passed on by an OH bonded to one Si. In it O97 is bonded to H120 and Si73; Ga111 is bonded to O98, O116, O119 and O104; O119 is bonded to H121 and Ga111; H120 is bonded to O97.", "eV": {"r²SCAN+rVV10": -0.61, "HSE06-D3(BJ)": -0.51, "rev-vdW-DF2": -0.5, "RPBE": -0.45}, "agreement": "The slab's 3 methods with dispersion agree on the sign, and span 0.11 eV, or 18% of r²SCAN+rVV10's value. RPBE, without dispersion, has the same sign as r²SCAN+rVV10."}, {"quantity": "reaction energy before anything leaves", "definition": "The energy of the path's end less that of the reactants apart.", "eV": {"r²SCAN+rVV10": -0.6, "CCSD(T) on a cluster": -0.61, "HSE06-D3(BJ)": -0.54, "rev-vdW-DF2": -0.47, "RPBE": -0.25, "ωB97M-V on a cluster": -0.58}, "agreement": "The slab's 3 methods with dispersion agree on the sign, and span 0.13 eV, or 22% of r²SCAN+rVV10's value. RPBE, without dispersion, has the same sign as r²SCAN+rVV10.", "zero_point_term_to_add_eV": {"r²SCAN+rVV10": 0.03}}, {"quantity": "desorption energy of what leaves", "definition": "The energy of the products apart less that of the path's end. It includes the surface's relaxation afterwards, and no barrier to it was searched for.", "eV": {"r²SCAN+rVV10": 0.07, "CCSD(T) on a cluster": 0.07, "HSE06-D3(BJ)": 0.07, "rev-vdW-DF2": 0.05, "RPBE": -0.19, "ωB97M-V on a cluster": 0.07}, "agreement": "The slab's 3 methods with dispersion agree on the sign, and span 0.02 eV. RPBE, without dispersion, has the opposite sign to r²SCAN+rVV10.", "zero_point_term_to_add_eV": {"r²SCAN+rVV10": -0.01}}], "rate_constants": {"about": "log₁₀ of rates in s⁻¹ over one saddle at one site, by harmonic transition-state theory. Each takes its method's energies, and r²SCAN+rVV10's quantum vibrations of the atoms that the zero-point terms cover, with those under 50 cm⁻¹ raised to that. The spread is that of the methods with dispersion. It isn't the whole error, since tunnelling, other paths, anharmonic motion and the other atoms' entropy are left out. None is given where a barrier is too low for the theory, or from a molecule that the method binds by under 3kT. They haven't been checked against measurements, and aren't rates of growth or etching.", "tables": [{"of": "From the gas over the saddle. It's for a free site and an ideal gas at 1 Torr, and holds while adsorbed molecules mostly desorb again. None is given where they would mostly fill the site.", "rates": [{"celsius": 100, "log10_per_second": {"r²SCAN+rVV10": null, "CCSD(T) on a cluster": null, "HSE06-D3(BJ)": null, "rev-vdW-DF2": -10.3, "RPBE": -15.0, "ωB97M-V on a cluster": null}}, {"celsius": 200, "log10_per_second": {"r²SCAN+rVV10": -7.3, "CCSD(T) on a cluster": -10.6, "HSE06-D3(BJ)": -8.4, "rev-vdW-DF2": -8.0, "RPBE": -11.7, "ωB97M-V on a cluster": -10.2}, "spread_in_decades": 3.3}, {"celsius": 300, "log10_per_second": {"r²SCAN+rVV10": -5.9, "CCSD(T) on a cluster": -8.6, "HSE06-D3(BJ)": -6.8, "rev-vdW-DF2": -6.5, "RPBE": -9.6, "ωB97M-V on a cluster": -8.3}, "spread_in_decades": 2.7}, {"celsius": 400, "log10_per_second": {"r²SCAN+rVV10": -4.9, "CCSD(T) on a cluster": -7.3, "HSE06-D3(BJ)": -5.7, "rev-vdW-DF2": -5.4, "RPBE": -8.0, "ωB97M-V on a cluster": -7.0}, "spread_in_decades": 2.4}]}, {"of": "From the path's start over the saddle. The molecule can desorb instead, so this doesn't rank gases by how readily they react.", "rates": [{"celsius": 100, "log10_per_second": {"r²SCAN+rVV10": -10.8, "CCSD(T) on a cluster": -13.7, "HSE06-D3(BJ)": -11.5, "rev-vdW-DF2": -10.0, "RPBE": -11.0, "ωB97M-V on a cluster": -13.6}, "spread_in_decades": 3.7}, {"celsius": 200, "log10_per_second": {"r²SCAN+rVV10": -5.9, "CCSD(T) on a cluster": -8.2, "HSE06-D3(BJ)": -6.5, "rev-vdW-DF2": -5.4, "RPBE": -6.1, "ωB97M-V on a cluster": -8.2}, "spread_in_decades": 2.8}, {"celsius": 300, "log10_per_second": {"r²SCAN+rVV10": -2.8, "CCSD(T) on a cluster": -4.7, "HSE06-D3(BJ)": -3.3, "rev-vdW-DF2": -2.3, "RPBE": -3.0, "ωB97M-V on a cluster": -4.7}, "spread_in_decades": 2.4}, {"celsius": 400, "log10_per_second": {"r²SCAN+rVV10": -0.6, "CCSD(T) on a cluster": -2.2, "HSE06-D3(BJ)": -1.0, "rev-vdW-DF2": -0.2, "RPBE": -0.7, "ωB97M-V on a cluster": -2.2}, "spread_in_decades": 2.0}]}]}, "notes": ["This hydroxide can react further. The reaction energy leaves that out.", "HSE06-D3(BJ)'s exact exchange is on VASP's coarser grid (PRECFOCK = Fast). "], "states": {"about": "All of these are r²SCAN+rVV10's, unless a key names another method. An atom's number is its place in the cell, and a bonded neighbour is any atom within about 1.3 times the sum of the covalent radii, which at a saddle can be a mere contact. Energies count from the surface before the step, with any arriving gas far away. An imaginary wavenumber is from DFT's curvature along a direction that the optimiser's model gave, so its size is roughly a lower limit. Stiff vibrations are the harmonic ones above 1300 cm⁻¹, of the atoms around the reacting bonds alone. A slab's gap and edges are those of the whole thin slab at its k-points, surface states and underside included, so they aren't the material's own. Where a molecule has no bound empty level, its LUMO is a state of its box. The dipole is the whole cell's, and is positive where its positive end is on top. Bader's charges are from VASP's smooth valence density, in basins that critic2 found, and in tests lay up to 0.23 e from those of our DFT code (about 6% of Si's, and 10% of H's). ", "in_order": [{"state": "the surface before the step", "is": "a minimum", "lengths_Å": {"H108–C112": 2.96, "O104–H108": 0.97, "Ga111–C112": 1.93}, "stiff_vibrations_per_cm": [1446, 1452, 3034, 3123, 3129, 3619, 3838], "bonded_neighbours_Å": {"O104": "H108 0.97, Si81 1.67, Ga111 2.16", "H108": "O104 0.97", "Ga111": "O98 1.81, O116 1.82, O104 2.16, C112 1.93", "C112": "H113 1.09, H114 1.09, H115 1.09, Ga111 1.93"}, "bader_charges_e": {"O104": -1.47, "H108": 0.69, "Ga111": 1.69, "C112": -0.41}, "gap_eV": {"r²SCAN+rVV10": 5.9, "HSE06-D3(BJ)": 6.77}, "band_edges_from_the_vacuum_eV": {"r²SCAN+rVV10": {"highest_filled": -7.21, "lowest_empty": -1.32}, "HSE06-D3(BJ)": {"highest_filled": -7.97, "lowest_empty": -1.2}}, "dipole_e_Å": 0.26}, {"state": "the arriving gas", "is": "a molecule of H₂O", "lengths_Å": {"O119–H120": 0.96}, "stiff_vibrations_per_cm": [1629, 3778, 3882], "bonded_neighbours_Å": {"O119": "H120 0.96, H121 0.96", "H120": "O119 0.96"}, "bader_charges_e": {"O119": -1.25, "H120": 0.62}, "homo_lumo_gap_eV": {"r²SCAN+rVV10": 7.19, "HSE06-D3(BJ)": 7.95}}, {"state": "the path's start", "is": "a minimum", "energy_eV": -1.03, "lengths_Å": {"Ga111–O119": 2.01, "H120–O104": 1.82, "H108–C112": 4.78, "O119–H120": 0.99, "O104–H108": 0.97, "Ga111–C112": 1.93}, "bonded_neighbours_Å": {"O104": "H108 0.97, Si81 1.64", "H108": "O104 0.97", "Ga111": "O98 1.80, O116 1.88, O119 2.01, C112 1.93", "C112": "H114 1.09, H115 1.09, H113 1.09, Ga111 1.93", "O119": "H120 0.99, H121 0.99, Ga111 2.01", "H120": "O119 0.99"}, "bader_charges_e": {"O104": -1.48, "H108": 0.69, "Ga111": 1.71, "C112": -0.39, "O119": -1.31, "H120": 0.68, "sum over the atoms from the gas": 0.05}, "gap_eV": {"r²SCAN+rVV10": 6.04, "HSE06-D3(BJ)": 6.84}, "dipole_e_Å": 0.43, "other_bonds_since_the_reactants": "O104–Ga111 parted"}, {"state": "the saddle", "is": "a saddle", "energy_eV": 0.84, "lengths_Å": {"Ga111–O119": 1.92, "H120–O104": 1.42, "H108–C112": 1.3, "O119–H120": 1.07, "O104–H108": 1.39, "Ga111–C112": 2.09}, "angles_deg": {"H120–O119–Ga111": 98, "C112–Ga111–O119": 105, "O119–H120–O104": 157, "H108–O104–H120": 85, "O104–H108–C112": 167, "Ga111–C112–H108": 73}, "imaginary_wavenumber_per_cm": 956, "bonded_neighbours_Å": {"O104": "Si81 1.60", "H108": "C112 1.30", "Ga111": "O116 1.79, O98 1.80, O119 1.92, C112 2.09", "C112": "H114 1.09, H113 1.10, H115 1.10, H108 1.30, Ga111 2.09", "O119": "H121 0.98, H120 1.07, Ga111 1.92", "H120": "O119 1.07"}, "bader_charges_e": {"O104": -1.48, "H108": 0.42, "Ga111": 1.84, "C112": -0.52, "O119": -1.3, "H120": 0.67}, "gap_eV": {"r²SCAN+rVV10": 5.82, "HSE06-D3(BJ)": 6.75}, "dipole_e_Å": 0.31, "other_bonds_since_the_reactants": "O104–Ga111 parted"}, {"state": "the path's end", "is": "a minimum", "energy_eV": -0.6, "lengths_Å": {"Ga111–O119": 1.8, "H120–O104": 0.98, "H108–C112": 1.09, "O119–H120": 1.81, "O104–H108": 3.28, "Ga111–C112": 3.81}, "bonded_neighbours_Å": {"O104": "H120 0.98, Si81 1.60", "H108": "C112 1.09", "Ga111": "O98 1.78, O119 1.80, O116 1.83, O105 2.06", "C112": "H108 1.09, H115 1.09, H113 1.09, H114 1.09", "O119": "H121 0.96, Ga111 1.80", "H120": "O104 0.98"}, "bader_charges_e": {"O104": -1.5, "H108": -0.04, "Ga111": 1.94, "C112": 0.09, "O119": -1.27, "H120": 0.7}, "gap_eV": {"r²SCAN+rVV10": 5.9, "HSE06-D3(BJ)": 7.0}, "dipole_e_Å": 0.19, "other_bonds_since_the_reactants": "O105–Ga111 formed, and O104–Ga111 parted"}, {"state": "the surface after the step", "is": "a minimum", "lengths_Å": {"Ga111–O119": 1.8, "H120–O104": 0.98, "O119–H120": 1.8}, "stiff_vibrations_per_cm": [3399, 3818, 3824], "bonded_neighbours_Å": {"O104": "H120 0.98, Si81 1.61", "Ga111": "O98 1.78, O119 1.80, O116 1.82, O105 2.05", "O119": "H121 0.96, Ga111 1.80", "H120": "O104 0.98"}, "bader_charges_e": {"O104": -1.49, "Ga111": 1.94, "O119": -1.27, "H120": 0.68}, "gap_eV": {"r²SCAN+rVV10": 5.97, "HSE06-D3(BJ)": 7.06}, "band_edges_from_the_vacuum_eV": {"r²SCAN+rVV10": {"highest_filled": -7.77, "lowest_empty": -1.8}, "HSE06-D3(BJ)": {"highest_filled": -8.7, "lowest_empty": -1.65}}, "dipole_e_Å": 0.22, "other_bonds_since_the_reactants": "O105–Ga111 formed, and O104–Ga111 parted"}, {"state": "the leaving gas", "is": "a molecule of CH₄", "lengths_Å": {"H108–C112": 1.09}, "bonded_neighbours_Å": {"H108": "C112 1.09", "C112": "H115 1.09, H113 1.09, H108 1.09, H114 1.09"}, "bader_charges_e": {"H108": 0.01, "C112": 0.01}, "homo_lumo_gap_eV": {"r²SCAN+rVV10": 9.67, "HSE06-D3(BJ)": 10.15}}]}, "structures": {"about": "Positions in Å of the reacting groups and the atoms that hold them, with the vacuum along +z. The slab is periodic in its plane, so two bonded atoms may be printed a cell apart. The minima and saddles are r²SCAN+rVV10's.", "the path's start": "Si81 5.06 12.26 12.76; O98 1.14 11.26 13.79; O104 4.77 11.61 14.24; O105 1.36 14.85 14.31; H108 4.87 10.65 14.31; Ga111 0.95 11.76 15.51; C112 0.91 10.49 16.97; H113 -0.08 10.04 17.04; H114 1.14 10.98 17.92; H115 1.64 9.70 16.79; O116 -0.28 13.17 15.45; O119 2.64 12.86 15.56; H120 3.39 12.40 15.11; H121 2.44 13.68 15.04", "the saddle": "Si81 5.06 12.29 12.86; O98 1.19 11.33 13.80; O104 4.75 11.78 14.34; O105 1.26 14.79 14.26; H108 3.93 10.79 14.88; Ga111 1.98 11.40 15.41; C112 3.39 9.86 15.59; H113 2.50 9.23 15.46; H114 3.67 9.89 16.65; H115 4.14 9.26 15.06; O116 0.78 11.37 16.73; O119 3.01 13.02 15.51; H120 3.88 12.69 14.98; H121 2.55 13.75 15.02", "the path's end": "Si81 5.07 12.28 12.84; O98 1.23 11.39 13.71; O104 4.88 11.61 14.29; O105 1.06 14.64 14.14; H108 2.86 9.23 15.31; Ga111 1.20 12.73 14.87; C112 2.04 9.19 16.02; H113 1.11 9.02 15.49; H114 1.99 10.14 16.56; H115 2.22 8.38 16.74; O116 -0.44 13.07 15.61; O119 2.78 12.73 15.73; H120 4.17 11.97 14.87; H121 2.94 13.49 16.30"}, "run_times": ["search for the lowest product with the learned potential PET-MAD and D3(BJ), 3 runs (121 to 125 atoms): 587 to 689 s each on 16 vCPUs (AMD EPYC).", "first guesses at the step's saddles with the learned potential PET-MAD and D3(BJ), 3 runs (121 to 125 atoms): 324 to 611 s each on 16 vCPUs (AMD EPYC, Intel Xeon).", "relaxations with a learned potential, and not DFT, 4 runs (116 to 121 atoms): 32 to 51 s each on one shared H100.", "checks of the proposed structures with the learned potential PET-MAD and D3(BJ), 4 runs (121 to 125 atoms): 53 to 283 s each on 8 vCPUs (AMD EPYC, Intel Xeon).", "search for the step's paths with the learned potential PET-MAD and D3(BJ) (121 atoms): 4,915 s on 16 vCPUs (Intel Xeon).", "searches for saddles and their ends with a learned potential, and not DFT, 3 runs (121 atoms): 10 to 479 s each on one shared H100.", "single points of a molecule or a capped cluster in HSE06-D3(BJ), ωB97M-V, r²SCAN+rVV10, in a triple-zeta basis, in PySCF, 7 runs (3 to 24 atoms): 11 to 202 s each on 8 vCPUs (AMD EPYC, Intel Xeon).", "CCSD(T) of a molecule or a capped cluster in a triple-zeta basis, with MP2 in a quadruple-zeta one, in PySCF, 5 runs (19 to 24 atoms): 585 to 2,207 s each on 16 vCPUs (AMD EPYC, Intel Xeon).", "CCSD(T) of a molecule or a capped cluster in a triple-zeta basis, with MP2 in a quadruple-zeta one, in PySCF, 2 runs (3 to 5 atoms): 7 to 9 s each on 8 vCPUs (AMD EPYC)."]}